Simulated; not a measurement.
{"formula": "Ca2Pd3Cu", "space_group": "R-3m", "property": "relaxed structure and formation energy", "method": {"name": "r²SCAN", "program": "dft", "known_error": "On alloys and other crystals with few anions or none in our tests, it missed measured formation enthalpies by 0.05 eV per atom and volumes by 1.5% on average. Its competing phases and elements may have used one too. Put on one zero, their energies agreed within 0.13 meV per atom in nine of ten, but about one magnetic run in fifty ended in another state."}, "notes": ["A learned potential took the relaxation's first steps, and DFT finished it. No distortion of lower symmetry was looked for, except any that an order of spins or orbitals brings, so the crystal may be unstable against one.", "The hull is built from a list of measured and predicted phases of these elements, in the same method. Most of those were relaxed by a learned potential and then loosely by DFT, which in a few left the potential's cell as it was.", "In our tests the cohesive energies of 22 transition metals missed by 0.4 eV per atom on average, and a compound carries its elements' errors in proportion.", "The states at the Fermi level are averaged over about 0.1 eV.", "The formation energy is relative to fcc Ca, fcc Pd (ferromagnetic in r²SCAN, unlike the real metal; the moments lower that metal by about 10 meV per Pd atom) and fcc Cu.", "Our list of phases has no other structure of this formula, so none was compared."], "values": {"formation_energy_eV_per_atom": -0.629, "energy_above_hull_meV_per_atom": 0, "cohesive_energy_eV_per_atom": 4.02, "band_gap_eV": 0.0, "states_at_fermi_level_per_eV_per_atom": 0.36, "unenhanced_sommerfeld_coefficient_mJ_per_K2_per_mol_of_atoms": 0.85, "density_g_per_cm3": 7.04, "volume_Å3_per_atom": 18.2, "magnetic_order": "none", "dimensions_of_bonding": 3, "is_polar": false, "nearest_neighbours_Å": {"Pd–Cu": 2.62, "Ca–Pd": 3.02}, "neighbours": {"Ca": "9 Pd (3 at 3.02 and 6 at 3.18 Å), 4 Ca (1 at 3.17 and 3 at 3.33 Å) and 3 Cu at 3.22 Å", "Pd": "2 Cu at 2.62 Å, 4 Pd at 2.75 Å and 6 Ca (2 at 3.02 and 4 at 3.18 Å) [icosahedron]", "Cu": "6 Pd at 2.62 Å and 6 Ca at 3.22 Å [icosahedron]"}, "lowest_mixture_of_other_formulas": [{"formula": "CaPd2", "space_group": "Fd-3m", "share_of_atoms": 0.5, "formation_energy_eV_per_atom": -0.716, "structure_is_from": "the Materials Project"}, {"formula": "CaPdCu", "space_group": "Imma", "share_of_atoms": 0.5, "formation_energy_eV_per_atom": -0.485, "structure_is_from": "Alexandria"}], "energy_above_that_mixture_meV_per_atom": -29}, "structure": {"cell": {"a": 5.506, "c": 12.482}, "sites": [["Ca", "6c", 0, 0, 0.3728], ["Pd", "9d", 0.5, 0, 0.5], ["Cu", "3a", 0, 0, 0]], "relaxed_in": "r²SCAN", "before_relaxation": {"source": "a calculated one from the Alexandria database", "space_group": "R-3m", "cell": {"a": 5.571, "c": 12.623}, "sites": [["Ca", "6c", 0, 0, 0.3728], ["Pd", "9d", 0.5, 0, 0.5], ["Cu", "3a", 0, 0, 0]]}}, "notes_on_the_results": {"notes": ["The relaxed crystal is itself among the listed phases, one from Alexandria.", "No lower state came from starting with parallel spins."]}, "run_times": {"relaxation_and_ground_state": ["The learned potential PET-MAD, first guess at the structure, which DFT may not use (6 atoms): 9 s on 4 vCPUs (AMD EPYC).", "r²SCAN single point, 5 runs (6 atoms): from 5 s (80 k-points, spin-polarised) to 16 s (7×7×7 k-mesh, spin-polarised, light settings) on 4 vCPUs, summing to 40 s.", "r²SCAN relaxation, 2 runs (6 atoms): 14 s (1,024 k-points, 4 steps) and 17 s (7×7×7 k-mesh, 5 steps) on 4 vCPUs.", "r²SCAN single point with band energies (6 atoms, 484 k-points, bands at 247 k-points): 31 s on 4 vCPUs (Intel Xeon Platinum 8488C).", "Together these used 7.4 vCPU-minutes."]}}